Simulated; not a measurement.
{"formula": "MgScGaO4", "space_group": "Imma", "property": "point defect", "of": {"defect": "Ga vacancy"}, "method": {"name": "r²SCAN supercell at one k-point, searched from several starting structures in PBEsol, corrected for its size, and set against HSE06's band edges", "program": "VASP 6.6.1, with our DFT code for the band edges and the permittivity, and pydefect 0.10.1 for the correction", "known_error": "This sort of defect wasn't checked systematically, but donors' levels deeper than 0.1 eV were 0.4 eV from measured ones on average, and anion vacancies' 0.6 eV, and localised holes were up to 0.8 eV too deep; formation energies were 0.5 eV off for Schottky and Frenkel pairs, nearly all in halides, and a like calculation of neutral oxygen vacancies was 0.8 eV off."}, "notes": ["Charges from +3 to −3 were calculated, in a supercell of 84 atoms whose images lie 10.3 Å apart. There, at one mean-value k-point, away from Γ, VASP relaxed 49 defect structures with PBEsol, and then, with r²SCAN, the best at each charge that the defect held. A relaxation stops, often at its first step in the second functional, once it is predicted to gain under 4 meV more in the first or 8 meV in the second, and that gain is counted. One that runs out of steps may have up to 50 meV left. The size correction (after Kumagai and Oba) uses a static permittivity of 11.2 to 12.2 by axis.", "At a charge of −1 or above, the vacancy's holes can bond the anions around it in many ways. So further starting structures brought those anions together, or moved one towards the empty site. The most promising new structures, if any, were also relaxed in r²SCAN, and count where it finds them clearly lower. A still lower one isn't ruled out.", "The remaining notes are on the crystal's structure and ground state.", "The gap in r²SCAN is typically 20 to 30% too narrow, by our tests."], "caution": "Some of these results are doubtful; see the notes after them.", "values": {"host_band_gap_eV": 4.78, "stable_charges": null, "transition_levels": [{"charges": "-1/-2", "above_valence_band_eV": null, "below_conduction_band_eV": null}, {"charges": "-2/-3", "above_valence_band_eV": 2.62, "below_conduction_band_eV": 2.15, "kind": "hole localised at the defect"}], "formation_energy_with_fermi_level_at_valence_band_top_eV": {"+3": 2.88, "+1": 4.36, "-1": null, "-2": 9.27, "-3": 11.9}, "formation_energy_with_fermi_level_in_mid_gap_eV": 4.49, "growth_for_these_energies": {"favours_the_defect": "most", "chemical_potentials_from_elements_at_0_K_eV": {"Ga": -3.75}, "in_equilibrium_with": ["the phases into which the crystal would decompose, in its place", "O₂ gas at 1000 K and 1 bar", "solid MgO from the Materials Project", "solid MgGa₂O₄ from OQMD"]}, "opposite_growth": {"chemical_potentials_from_elements_at_0_K_eV": {"Ga": 0.0}, "in_equilibrium_with": ["the phases into which the crystal would decompose, in its place", "elemental Ga"], "adds_to_formation_energy_eV": 3.75}, "unpaired_electrons": {"-2": 1, "-3": 0}, "capture_of_a_carrier": {"charge_before": -2, "captures": "electron", "zero_phonon_line_eV": 2.15, "relaxation_energy_eV": 1.23, "mean_phonon_energy_meV": 66, "huang_rhys_factor": 18.6, "classical_barrier_to_nonradiative_capture_eV": 0.18, "emission_peak_if_radiative_eV": 0.93, "emission_width_at_300_K_eV": 0.72}}, "structure": {"cell": {"a": 5.943, "b": 6.068, "c": 8.454}, "sites": [["Mg", "4c", 0.25, 0.25, 0.25], ["Sc", "4a", 0, 0, 0], ["Ga", "4e", 0, 0.25, 0.6293], ["O", "8h", 0, 0.007, 0.2468], ["O", "8i", 0.2435, 0.25, 0.0031]], "relaxed_in": "r²SCAN", "starting_structure": "a calculated one from the Alexandria database"}, "ground_state": {"method": "r²SCAN", "program": "our DFT code", "energy_above_hull_meV_per_atom": 36, "magnetic_order": "none"}, "notes_on_the_results": {"notes": ["Aligned by the mean electrostatic potential, HSE06's valence-band top lies 0.77 eV below r²SCAN's, and its conduction-band bottom 0.38 eV above r²SCAN's, whose gap is 3.63 eV with the supercell's settings. Unless it is said below, a deep level stays put while those edges move, so its depth changes by that edge's shift.", "The level (−1/−2) isn't given: a further hole may well be held like the one before it, but this method can't show how deeply. At the level (−2/−3) the hole is localised on a single O (one with 2 Mg and 1 Sc neighbours). Its energy is taken from the orbital that it empties, in the distorted cell with that orbital filled, since r²SCAN would spread it out, and moves with the valence-band top from r²SCAN to HSE06.", "At a charge of −3, its 4 nearest O (at first 1.88 Å away) move about 0.25 Å outwards. At a charge of +1, with two unpaired electrons and 77% of the atoms' spin on two O, one O atom nearby moves 2.1 Å, into the empty site, and then has 1 O at 1.27 Å. At a charge of +3, one O atom nearby moves 1.8 Å, into the empty site, and then has 2 O at 1.39 to 1.46 Å, while one other O atom moves 1.8 Å, and 4 atoms have between them formed 3 O–O bonds of 1.39 to 1.46 Å. At a charge of −2 the defect has the localised hole. 78% of its orbital is on one O. The O's bond to Sc, of 1.88 Å, lengthens by 0.21 Å, and its 2 bonds to Mg, of 1.93 Å, lengthen by 0.05 Å.", "These energies put the crystal 36 meV per atom above its competing phases of other formulas, so it is taken as level with them, which narrows the chemical potentials' range or fixes them.", "At a charge of −2 the defect can capture an electron from the conduction-band bottom, which frees 2.15 eV. The atoms then move, by 1.7 amu^½ Å in mass-weighted distance, and give 1.23 eV to phonons, so the emission peaks at 0.93 eV. Of that relaxation, 0.39 eV is the correction for the cell's size, mostly for the ions' polarisation beyond it. The motion and its forces are only those within the cell. By the forces that set off that motion, the phonons' mean energy is 66 meV, and so the Huang–Rhys factor is 19. That makes the band 0.67 eV wide at half its height in the cold, and 0.72 eV at 300 K. The two states' parabolas cross 0.18 eV up, which is the classical barrier to capture without light. Any error in HSE06's gap passes into these energies. Stiff modes rule the phonons' mean energy, so the Huang–Rhys factor is a lower bound. In our tests in GaN, this method's emission peaks were 0.15 to 0.9 eV too low.", "These further numbers aren't settled. A state at a charge of −1 isn't counted, since this method can't put a further, loosely held hole on the same footing as the trapped first one. If it is counted, then by r²SCAN's own states, at +3, +2, +1, 0, −1, −2 and −3, without the trapped one, (+1/−1) lies 1.80 eV above the valence-band top, and (−1/−2) lies 1.84 eV above the valence-band top.", "With the Fermi level at the conduction-band bottom, Sc on Ga's site and a distant vacancy of Sc together cost 0.6 eV less, so there this vacancy may turn into such a pair. By this method a hole also traps itself in the perfect crystal, by 0.59 eV, so no more than the rest of its depth binds it to the defect. Whether a charge more positive than −1 is stable isn't known, since that turns on an energy that this method can't give.", "These numbers aren't settled, and are only for information. The charges that came out stable are +3, +1, −2 and −3. With the Fermi level at the valence-band top, the formation energy came out at 3.64 eV at a charge of +2, 6.16 eV at 0 and 9.02 eV or less at −1. A bound isn't a run's energy, but that of the next charge with a weakly bound carrier added. Counted from the valence-band top, the runs put the level (+3/+1) at 0.74 eV and the level (+1/−2) at 1.64 eV.", "O₂ is taken as no richer than at 1000 K and 1 bar, and all else is at 0 K. With the Fermi level less than 0.81 eV below the conduction-band bottom its energy is below zero, so it would form until it had pushed the Fermi level back.", "The size correction reaches 2.1 eV, so the energy at a charge of −3 is less sure. Each charge's spin was chosen at a k-point that splits degenerate levels, and in PBEsol unless another came close there, so a higher one may be the true one. Only the nearest neighbours are listed, so longer bonds may be left out. HSE06 often makes so wide a gap too narrow, by a few tenths of an eV or, in the widest, by over 2 eV, so levels may lie further from one edge or both than is given, and one just inside the true gap may be missed. The edges' error also passes into the formation energies of charged states, and of those with a shallow or localised carrier."]}, "run_times": {"this_property": ["Our DFT code, r²SCAN single point (14 atoms, 4×4×4 k-mesh): 8 s on 4 vCPUs (Intel Xeon).", "Our DFT code, HSE06 single point with band energies (14 atoms, 45 k-points, bands at 2 k-points): 18 s on 16 vCPUs (AMD EPYC).", "Our DFT code, r²SCAN single point with band energies (14 atoms, 5×5×5 k-mesh, bands at 4 k-points): 10 s on 4 vCPUs (Intel Xeon).", "Our DFT code, r²SCAN DFPT Γ-point phonons, permittivity and Born charges with their ground state (14 atoms, 4×4×4 k-mesh, further k-points of its own for the field's response): 21 s on 16 vCPUs (AMD EPYC).", "pydefect, finite-size charge corrections, 59 runs: 1 to 3 s each on 4 vCPUs, summing to 83 s.", "Its runs, timed or not, include those on the perfect crystal, and any on an element, but not those behind its hull of competing phases."]}}